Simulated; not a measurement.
{"formula": "Ag2CdSiS4", "space_group": "Pmn2_1", "property": "vacancy", "of": {"defect": "S vacancy", "site": ["S", "2a", 0, 0.6814, 0.3056], "charge": 0}, "method": {"name": "r²SCAN supercell, relaxed in a fixed cell", "program": "dft", "known_error": "In 25 pure metals the vacancy's energy was 0.3 eV from the measured one on average and up to 1.1 eV off, and five vacancies other than O's in compounds with a gap were 0.2 to 1.1 eV too low; no alloy or metallic compound was checked, and of magnetic compounds only two oxides, whose O vacancies were 0.3 and 0.9 eV too high."}, "notes": ["It is in a supercell of 64 atoms that repeats every 12.3 Å.", "In the compound the chemical potential of S is at most its element's, and wherever it is lower, the vacancy costs less by as much.", "Only the neutral defect was calculated, though in a crystal with a gap a charged one may cost less.", "An element's sites are numbered in the order in which the structure lists them.", "The remaining notes are on the crystal's structure and ground state.", "r²SCAN puts Cu's and Ag's filled d levels too high, so such a compound's gap is typically 0.6 to 1.1 eV too narrow, and can close."], "values": {"formation_energy_with_its_atom_put_in_its_element_eV": 2.3, "the_same_with_no_atom_moved_eV": 3.43, "element_as": "orthorhombic S₈ (space group Fddd)", "change_of_net_moment_muB": 0.0}, "structure": {"cell": {"a": 7.649, "b": 7.043, "c": 6.607}, "sites": [["Ag", "4b", 0.2397, 0.1732, 0], ["Cd", "2a", 0, 0.3631, 0.4813], ["Si", "2a", 0, 0.6766, 0.9833], ["S", "2a", 0, 0.3945, 0.8677], ["S", "2a", 0, 0.6814, 0.3056], ["S", "4b", 0.2263, 0.828, 0.8799]], "relaxed_in": "r²SCAN", "starting_structure": "a calculated one from the Materials Cloud three-dimensional crystals database, as copied in the data set Massive Atomic Diversity"}, "ground_state": {"method": "r²SCAN", "program": "dft", "energy_above_hull_meV_per_atom": 0, "magnetic_order": "none"}, "notes_on_the_results": {"notes": ["Of the sites that DFT relaxed, the cheapest is S2.", "Relaxing moves the nearest atoms: 1 Si by 0.30 Å inwards; 1 Cd by 0.11 Å inwards. The distances that shorten by 0.4 Å or more, to under 3.6 Å, are 1 Ag–Ag from 3.98 to 2.67 Å, 2 Ag–Cd from 3.83 to 2.92 Å, 2 Ag–Si from 4.09 to 2.75 Å and 2 Ag–S from 4.10 to 3.30 Å. Further out, 2 Ag move by 1.2 Å.", "The crystal's gap in r²SCAN is 1.52 eV, and the vacancy leaves no level deep in it, and no free electrons or holes. Its empty levels lie down to about 0.1 eV under the conduction band, and its filled levels lie in the valence band or near it, so any electrons that it frees lie that low, which doesn't rule out a deep donor.", "A learned potential (PET-OMat) gave DFT its first guesses. It also pushed the atoms around this vacancy to look for other minima, and the lowest that it reached in that way led DFT to the form that counts. Such a search can miss a still lower one. From the undistorted crystal, DFT reached the same energy. Also relaxed: S1 from its first guess, 0.11 eV higher (its largest move is Ag's 1.28 Å and its shortest new contact is Ag–Ag at 2.66 Å); S2 from its first guess, 0.20 eV higher (its largest move is Cd's 0.93 Å and its shortest new contact is Cd–Si at 2.73 Å); S3 from a pushed guess, 0.39 eV higher (its largest move is Ag's 1.38 Å and its shortest new contact is Ag–Si at 2.61 Å); S3 from its first guess, 0.43 eV higher; S1 from a pushed guess, 0.44 eV higher."]}, "run_times": {"this_property": ["The learned potential PET-OMat, relaxations of a supercell with a vacancy (63 atoms, 3 defect positions): 1.9 min on 16 vCPUs (AMD EPYC).", "r²SCAN relaxation in a fixed cell, 10 runs (4 k-points): from 25 s to 81 s (both of those: 63 atoms, 5 steps) on 16 vCPUs (AMD EPYC), summing to 7.2 min.", "r²SCAN single point, 21 runs (63 atoms): from 15 s (4 k-points) to 38 s (4 k-points, spin-polarised) on 16 vCPUs (AMD EPYC), summing to 11 min.", "r²SCAN single point, 4 runs: from 10 s (16 atoms, 16 k-points) to 35 s (63 atoms, 4 k-points) on 4 vCPUs (AMD EPYC), summing to 1.7 min.", "Together these used 5.4 vCPU-hours.", "Its runs, timed or not, include those on the perfect crystal, but not any shared ones behind its element's energy."]}}